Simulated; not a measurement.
{"formula": "Ca2Rh5B2Sb", "space_group": "P4/mbm", "property": "Bader charges", "method": {"name": "r²SCAN, with Bader's analysis of the density", "program": "our DFT code", "known_error": "In our tests on over 100 crystals, our DFT code's and VASP's mean charges of an element differed by 0.01 e in the median, and by about 0.3 e at most, in perchlorates, where our DFT code's match a calculation with all the electrons."}, "notes": ["Sites are numbered by element in the order of the structure's list, and are given only where an element's atoms differ by 0.05 e or more.", "A Bader charge is not an oxidation state: in a salt it's usually smaller, and in an alloy it also counts how the atoms share the space.", "Our own script averages the atoms' charges, and gives any maximum of the density on a bond between two like atoms of a non-metal or metalloid to those atoms.", "Electrons between the atoms, as in an electride, count as an atom's unless the density has a maximum there.", "The values leave out spin–orbit coupling."], "structure": {"cell": {"a": 9.676, "c": 3.114}, "sites": [["Ca", "4g", 0.1761, 0.6761, 0], ["Rh", "2c", 0, 0.5, 0.5], ["Rh", "8j", 0.0704, 0.2258, 0.5], ["B", "4g", 0.3797, 0.8797, 0], ["Sb", "2a", 0, 0, 0]], "relaxed_in": "r²SCAN", "starting_structure": "a calculated one from the Alexandria database"}, "values": {"mean_charges_e": {"Ca": 1.32, "Rh": -0.52, "B": -0.11, "Sb": 0.17}, "charges_of_unlike_sites_e": {"Rh1": -0.4, "Rh2": -0.54}, "mean_basin_volumes_Å3": {"Ca": 11.4, "Rh": 17.5, "B": 8.0, "Sb": 19.2}}, "ground_state": {"method": "r²SCAN", "program": "our DFT code", "energy_above_hull_meV_per_atom": 35, "magnetic_order": "none"}, "run_times": {"this_property": ["Our DFT code, r²SCAN single point with Bader charges (20 atoms, 288 k-points): 21 s on 16 vCPUs (Intel Xeon)."]}}